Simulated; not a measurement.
{"formula": "Ra2CuUS5", "space_group": "Cmc2_1", "property": "relaxed structure and formation energy", "method": {"name": "r²SCAN+rVV10", "program": "dft", "known_error": "On compounds of Pa to Cm in our tests, with or without rVV10, it missed over 50 measured formation enthalpies by 0.07 to 0.08 eV per atom and 147 volumes by 2.2% on average."}, "notes": ["DFT took every step of the relaxation. No distortion of lower symmetry was looked for, except any that an order of spins or orbitals brings, so the crystal may be unstable against one.", "The values with spin–orbit coupling rest on a further run, with no atom moved and the spins started along c. All the others leave it out. With Pa to Cm we haven't tested the coupling's effect on the formation energy against measurement, and it can differ much between functionals and between programs.", "The hull is built from a list of measured and predicted phases of these elements, in the same method. Most of those were relaxed by a learned potential and then loosely by DFT, which in a few left the potential's cell as it was.", "In our tests the cohesive energies of 22 transition metals missed by 0.4 eV per atom on average, and a compound carries its elements' errors in proportion.", "In our tests the cohesive energies of Th to Cm missed by up to 1 eV per atom.", "A label such as Ra1 counts that element's sites, in the structure's order.", "The formation energy is relative to bcc Ra, fcc Cu, α-U and orthorhombic S₈.", "Our list of phases has no other structure of this formula, so none was compared.", "Nearly all the compounds of Ra from which the hull is built are copies of like elements' compounds, so a missing competing phase is likelier than usual.", "A partly filled 5f shell has several states in r²SCAN, and a calculation can end in one that is up to 0.1 eV per atom above the lowest, with another gap and another ranking of the magnetic orders.", "The moments on uranium are the spins alone, without the orbital moment, which opposes the spin and is usually as large or larger. The real moments on uranium, and their order, may be quite different, or they may vanish.", "Radium and uranium have no stable isotopes, so this crystal is radioactive.", "Its gap is called direct or indirect in the zone of the magnetic cell, which is twice as large as the crystal's primitive cell and folds its bands. r²SCAN puts the filled 5f levels of uranium too high and the empty ones too low, so the real gap may be much wider than r²SCAN's.", "Its band edges weren't searched for again with spin–orbit coupling, so its gap with that may be too wide. Its two gaps alone don't show whether spin–orbit coupling has inverted the bands.", "With spin–orbit coupling a gap in r²SCAN+rVV10 is usually too narrow, unless the bands are inverted, so it needn't be nearer the real one than the gap without.", "r²SCAN+rVV10 can choose the wrong magnetic order, or give one to a crystal that really has none."], "values": {"formation_energy_eV_per_atom": -1.75, "energy_above_hull_meV_per_atom": 22, "cohesive_energy_eV_per_atom": 4.96, "band_gap_eV": 0.24, "gap_is_direct": false, "least_direct_gap_eV": 0.31, "density_g_per_cm3": 6.29, "volume_Å3_per_atom": 26.79, "magnetic_order": "antiferromagnetic", "kind_of_order_is_decided_in_this_method": true, "net_moment_μB_per_formula_unit": 0.0, "formation_energy_with_spin_orbit_eV_per_atom": -1.758, "band_gap_with_spin_orbit_eV": 0.13, "dimensions_of_bonding": 3, "is_polar": true, "nearest_neighbours_Å": {"Cu–S": 2.27, "U–S": 2.54, "Ra–S": 3.07}, "neighbours": {"Ra1 and Ra2": "8 S at 3.07 to 3.83 Å [1 more S at 4.33 to 4.35 Å]", "Cu": "4 S (1 at 2.27, 1 at 2.33 and 2 at 2.39 Å) and 2 U at 3.29 Å [CuS₄ tetrahedron, angles 103 to 120°]", "U": "6 S at 2.54 to 2.72 Å and 2 Cu at 3.29 Å [US₆ octahedron, angles 80 to 100°]", "S1": "2 Cu at 2.39 Å, 1 U at 2.54 Å and 2 Ra at 3.74 and 3.83 Å", "S2": "2 U at 2.71 Å (100° apart) and 3 Ra (1 at 3.38 and 2 at 3.42 Å)", "S3": "1 Cu at 2.33 Å, 2 U at 2.72 Å and 3 Ra (1 at 3.43 and 2 at 3.52 Å)", "S4": "1 U at 2.57 Å and 4 Ra at 3.26 Å", "S5": "1 Cu at 2.27 Å and 4 Ra (2 at 3.07 and 2 at 3.09 Å)"}, "shortest_distances_of_other_pairs_Å": {"Ra–Cu": 3.79}, "lowest_mixture_of_other_formulas": [{"formula": "Ra2Cu2US5", "space_group": "C2/m", "share_of_atoms": 0.556, "formation_energy_eV_per_atom": -1.658, "structure_is_by_analogy": true}, {"formula": "Ra2US6", "space_group": "P4_2/nmc", "share_of_atoms": 0.25, "formation_energy_eV_per_atom": -1.73, "structure_is_by_analogy": true}, {"formula": "Ra4US6", "space_group": "R-3c", "share_of_atoms": 0.102, "formation_energy_eV_per_atom": -2.215, "structure_is_by_analogy": true}, {"formula": "RaUS3", "space_group": "Pnma", "share_of_atoms": 0.093, "formation_energy_eV_per_atom": -2.081, "structure_is_by_analogy": true}], "energy_above_that_mixture_meV_per_atom": 22}, "structure": {"cell": {"a": 4.147, "b": 17.808, "c": 13.062}, "sites": [["Ra", "4a", 0, 0.1149, 0], ["Ra", "4a", 0, 0.1192, 0.3622], ["Cu", "4a", 0, 0.435, 0.2672], ["U", "4a", 0, 0.1911, 0.6744], ["S", "4a", 0, 0.0487, 0.6792], ["S", "4a", 0, 0.3026, 0.0409], ["S", "4a", 0, 0.3077, 0.3094], ["S", "4a", 0, 0.3354, 0.68], ["S", "4a", 0, 0.4988, 0.4177]], "relaxed_in": "r²SCAN+rVV10", "before_relaxation": {"source": "a guess, made by putting other elements into another crystal's structure, with its cell estimated from like compounds, by learned potentials and a fit to DFT's volumes", "space_group": "Cmc2_1", "cell": {"a": 4.194, "b": 18.169, "c": 13.111}, "sites": [["Ra", "4a", 0, 0.1126, 0], ["Ra", "4a", 0, 0.117, 0.365], ["Cu", "4a", 0, 0.4315, 0.2652], ["U", "4a", 0, 0.1987, 0.6738], ["S", "4a", 0, 0.0568, 0.6747], ["S", "4a", 0, 0.2961, 0.0361], ["S", "4a", 0, 0.3037, 0.3112], ["S", "4a", 0, 0.3439, 0.6812], ["S", "4a", 0, 0.4978, 0.4162]]}}, "notes_on_the_results": {"notes": ["Through its 8 S, Ra1 shares faces with 3 Ra, edges with 3 Ra, 2 Cu and 3 U, and corners with 4 Ra, 2 Cu and 3 U. Through its 8 S, Ra2 shares faces with 3 Ra, edges with 3 Ra, 2 Cu and 3 U, and corners with 4 Ra, 1 Cu and 3 U. Through its 4 S, Cu shares edges with 4 Ra and 2 U, and corners with 3 Ra and 2 Cu (Cu–S–Cu 120°). Through its 6 S, U shares edges with 6 Ra, 2 Cu and 2 U, and corners with 6 Ra.", "The relaxed crystal is itself among the listed phases, one built by analogy with a form of Ba₂CuUS₅."]}, "run_times": {"relaxation_and_ground_state": ["r²SCAN+rVV10 single point (18 atoms, 20 k-points, spin-polarised): 5.0 min on 4 vCPUs (Intel Xeon).", "r²SCAN+rVV10 single point, 13 runs: from 91 s (18 atoms, 120 k-points, light settings) to 24 min (36 atoms, 96 k-points, spin-polarised) on 16 vCPUs (Intel Xeon), summing to 81 min.", "r²SCAN+rVV10 relaxation, 2 runs (spin-polarised): 11 min (36 atoms, 24 k-points, 6 steps) and 15 min (18 atoms, 80 k-points, 10 steps) on 16 vCPUs (Intel Xeon).", "r²SCAN+rVV10 single point with band energies, 3 runs (36 atoms, spin-polarised): from 8.7 min (12 k-points, bands at 11 k-points) to 41 min (96 k-points, bands at 78 k-points) on 16 vCPUs (Intel Xeon), summing to 85 min.", "r²SCAN+rVV10+SOC single point with band energies (36 atoms, 12 k-points, bands at 11 k-points): 38 min on 16 vCPUs (Intel Xeon).", "Together these used 62 vCPU-hours."]}}